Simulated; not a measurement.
{"formula": "Nb12InSb3", "space_group": "Pmmm", "property": "Mössbauer parameters", "of": {"nucleus": "121Sb"}, "method": {"name": "r²SCAN", "program": "dft", "known_error": "In our tests its isomer shifts missed 16 measured ones by 0.5 mm/s on average, and its quadrupole couplings missed 83 measured ones of various elements, three of them Sb's, by 10% in the median."}, "notes": ["The parameters are for atoms at rest. Velocities are for the γ ray of 37.13 keV. The coupling is eQVzz, for the ground level's tabulated quadrupole moment Q of −543 mb (Stone, IAEA, INDC(NDS)-0833, 2021). A site's number counts its element's sites in the structure's order.", "The isomer shift is against InSb, from the density at the nucleus by a straight line that is fitted to the measured shifts of 16 sites. In our tests that line put InSb itself at +0.47 mm/s, and not at zero. How well it ranks similar crystals hasn't been tested.", "Spin–orbit coupling is left out, which can move the gradients at and beside In and Sb. In our tests it moved some heavy elements' by next to nothing, and Bi's in Bi₂Se₃ by over half."], "values": {"sites": {"Sb1": {"isomer_shift_mm_per_s": 3.27, "quadrupole_coupling_mm_per_s": 0.48, "Vzz_1e21_V_per_m2": -1.09, "asymmetry": 0.64, "Vzz_axis": "along c"}, "Sb2": {"isomer_shift_mm_per_s": 3.23, "quadrupole_coupling_mm_per_s": -0.05, "Vzz_1e21_V_per_m2": 0.107, "asymmetry": 0.65, "Vzz_axis": "along a"}}, "mean_isomer_shift_mm_per_s": 3.24}, "structure": {"cell": {"a": 5.293, "b": 5.29, "c": 10.573}, "sites": [["Nb", "2i", 0.2479, 0, 0], ["Nb", "2j", 0.2484, 0, 0.5], ["Nb", "2r", 0, 0.5, 0.1256], ["Nb", "2r", 0, 0.5, 0.374], ["Nb", "4v", 0.5, 0.2467, 0.2519], ["In", "1f", 0.5, 0.5, 0], ["Sb", "1h", 0.5, 0.5, 0.5], ["Sb", "2q", 0, 0, 0.2495]], "relaxed_in": "r²SCAN", "starting_structure": "a calculated one, made by putting other elements into a structure from the Materials Project or the Crystallography Open Database and relaxing it with the learned potential PET-OMat"}, "ground_state": {"method": "r²SCAN", "program": "dft", "energy_above_hull_meV_per_atom": 14, "magnetic_order": "none"}, "notes_on_the_results": {"notes": ["By Löwdin's projections, Sb1's valence shell holds 1.34 s and 3.48 p electrons, of which the p orbital along the axis of Vzz holds 1.17 electrons, and the two across it 1.16 each on average; Sb2's valence shell holds 1.35 s and 3.47 p electrons, of which the p orbital along the axis of Vzz holds 1.15 electrons, and the two across it 1.16 each on average. These counts move charge from anions to cations, so they compare only between sites with like neighbours, and to about 0.03 electron. In our tests an imbalance of under 0.2 electron followed the gradient poorly. In a few test crystals an s electron was worth about −19 mm/s of shift, and a p electron +1."]}, "run_times": {"this_property": ["r²SCAN single point with electric field gradients, 2 runs (16 atoms): 15 s (648 k-points) and 20 s (294 k-points) on 16 vCPUs.", "r²SCAN single point (16 atoms, 294 k-points): 29 s on 16 vCPUs (Intel Xeon).", "Together these used 17 vCPU-minutes."]}}